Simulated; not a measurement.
{"formula": "BaY2O4", "space_group": "Fd-3m", "property": "relaxed structure and formation energy", "method": {"name": "r²SCAN", "program": "dft", "known_error": "On oxides and halides in our tests, it missed measured formation enthalpies by 0.07 eV per atom and volumes by 1% on average. Its competing phases and elements may have used any of our builds. Put on one zero, their energies agreed within 0.13 meV per atom in nine of ten, but about one magnetic run in fifty ended in another state."}, "notes": ["A learned potential took the relaxation's first steps, and DFT finished it. No distortion of lower symmetry was looked for, except any that an order of spins or orbitals brings, so the crystal may be unstable against one.", "The hull is built from a list of measured and predicted phases of these elements, in the same method. Most of those were relaxed by a learned potential and then loosely by DFT, which in a few left the potential's cell as it was.", "In our tests the cohesive energies of 22 transition metals missed by 0.4 eV per atom on average, and a compound carries its elements' errors in proportion.", "The formation energy is relative to bcc Ba, hcp Y (ferromagnetic in r²SCAN, unlike the real metal; the moments lower that metal by about 40 meV per Y atom) and O₂ molecules.", "The gap in r²SCAN is typically 20 to 30% too narrow, by our tests."], "structure": {"origin_choice": 2, "cell": {"a": 9.956}, "sites": [["Ba", "8a", 0.125, 0.125, 0.125], ["Y", "16d", 0.5, 0.5, 0.5], ["O", "32e", 0.2706, 0.2706, 0.2706]], "relaxed_in": "r²SCAN", "before_relaxation": {"source": "a calculated one from the Open Quantum Materials Database", "space_group": "Fd-3m", "origin_choice": 2, "cell": {"a": 9.976}, "sites": [["Ba", "8a", 0.125, 0.125, 0.125], ["Y", "16d", 0.5, 0.5, 0.5], ["O", "32e", 0.2706, 0.2706, 0.2706]]}}, "values": {"formation_energy_eV_per_atom": -3.555, "energy_above_hull_meV_per_atom": 31, "cohesive_energy_eV_per_atom": 6.65, "band_gap_eV": 3.89, "gap_is_direct": false, "least_direct_gap_eV": 4.28, "density_g_per_cm3": 5.1, "volume_Å3_per_atom": 17.62, "magnetic_order": "none", "dimensions_of_bonding": 3, "is_polar": false, "nearest_neighbours_Å": {"Y–O": 2.3, "Ba–O": 2.51}, "neighbours": {"Ba": "4 O at 2.51 Å [BaO₄ tetrahedron]", "Y": "6 O at 2.30 Å [YO₆ octahedron, angles 79 to 101°]", "O": "3 Y at 2.30 Å and 1 Ba at 2.51 Å"}, "shortest_distances_of_other_pairs_Å": {"Y–Y": 3.52}, "lowest_mixture_of_other_formulas": [{"formula": "Ba3Y4O9", "space_group": "R32", "share_of_atoms": 0.762, "formation_energy_eV_per_atom": -3.458, "structure_is_from": "the Materials Project"}, {"formula": "Y2O3", "space_group": "Ia-3", "share_of_atoms": 0.238, "formation_energy_eV_per_atom": -3.871, "structure_is_from": "the Materials Project"}], "energy_above_that_mixture_meV_per_atom": 2}, "notes_on_the_results": {"notes": ["Through its 4 O, Ba shares corners with 12 Y. Through its 6 O, Y shares edges with 6 Y, and corners with 6 Ba.", "The crystal lies 31 meV per atom above another structure of this formula, one from the Materials Project in space group Pnma. That structure has a formation energy of −3.585 eV per atom and 15.6 Å³ per atom, and is listed with 28 atoms in its primitive cell. On its own mesh of k-points, that structure's gap is 3.9 eV in r²SCAN. The Materials Project or the COD lists a sample in that space group.", "No moments survive from a start with parallel spins.", "The band gap is indirect, from X to Γ. The least direct gap lies at Γ."]}, "run_times": {"relaxation_and_ground_state": ["The learned potential PET-MAD, first guess at the structure, which DFT may not use (14 atoms): 16 s on 4 vCPUs (AMD EPYC).", "r²SCAN single point, 2 runs (14 atoms): 8 s (6×6×6 k-mesh) and 11 s (4×4×4 k-mesh, spin-polarised) on 4 vCPUs (AMD EPYC).", "r²SCAN relaxation (14 atoms, 4×4×4 k-mesh, 5 steps): 11 s on 4 vCPUs (AMD EPYC).", "r²SCAN single point with band energies, 2 runs (14 atoms, 4×4×4 k-mesh): 6 s (bands at 5 k-points) and 14 s (bands at 20 k-points) on 4 vCPUs.", "Together these used 4.4 vCPU-minutes."]}}